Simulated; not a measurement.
{"formula": "RhF4", "space_group": "P2_1/c", "property": "band gap and magnetic moments under pressure", "method": {"name": "r²SCAN+rVV10, from cells of slightly less and more volume with the shape and atoms relaxed, at 0 K", "program": "dft", "known_error": "In our tests of r²SCAN on nine mostly stiff crystals without moments, the gap's dE/d ln V was on average 1.0 eV from the measured one and its dE/dP 7 meV per GPa, though a soft crystal's error per GPa can be many times that, and those tests say nothing of a magnet's slopes."}, "notes": ["Its molecules, chains or layers are only weakly bound to one another, so the modulus, and any slope per GPa, is rough.", "The remaining notes are on the crystal's structure and ground state.", "Without a U, the gap in r²SCAN+rVV10 of a compound with moments on an open d shell can be several times too narrow.", "r²SCAN+rVV10 can choose the wrong magnetic order, or give one to a crystal that really has none."], "caution": "Some of these results are doubtful; see the notes after them.", "values": {"gap_slope_with_pressure_meV_per_GPa": 0.4, "gap_slope_with_log_volume_eV": -0.01, "least_direct_gap_slope_with_log_volume_eV": -0.05, "log_moment_slope_with_log_volume": 0.08, "hydrostatic_bulk_modulus_GPa": 31.8}, "structure": {"cell": {"a": 5.455, "b": 4.623, "c": 5.436, "beta": 118.87}, "sites": [["Rh", "2a", 0, 0, 0], ["F", "4e", 0.1716, 0.238, 0.3449], ["F", "4e", 0.3153, 0.7332, 0.6435]], "relaxed_in": "r²SCAN+rVV10", "starting_structure": "a calculated one from the Alexandria database"}, "ground_state": {"method": "r²SCAN+rVV10", "program": "dft", "energy_above_hull_meV_per_atom": 40, "band_gap_eV": 0.22, "magnetic_order": "antiferromagnetic"}, "notes_on_the_results": {"notes": ["With 1% less and more volume (steps of 0.01 in ln V), and the shape and atoms relaxed, in the same magnetic order, the pressure changes by +0.34 and −0.30 GPa, which is a bulk modulus of 31.8 GPa. Each 1% of volume changes a by 0.44%, b by 0.34% and c by 0.02%, and the angles too.", "The r²SCAN+rVV10 gap changes by +1 meV when squeezed and by +1 meV when stretched, so dE/d ln V is −0.01 eV and dE/dP is 0.4 meV per GPa. The two sides differ, so that slope is rough.", "The least direct gap changes by +1 meV when squeezed and by 0 meV when stretched, so its dE/d ln V is −0.05 eV and its dE/dP is 1.4 meV per GPa.", "The integral of the spin density's size, which is 0.21 μB per atom, changes by −0.08% when squeezed and by +0.07% when stretched, so d ln m/d ln V is 0.08.", "A slope of under 1 eV in the volume is within the method's error, so even its sign is unsure.", "The remaining notes are on the crystal's structure and ground state.", "The crystal lies 40 meV per atom above another structure of this formula, one built by analogy with a form of IrF₄, in space group Fdd2.", "The ground state leaves out spin–orbit coupling, which is strong on Rh, and can change or remove the moments, and with them the order and any gap."]}, "run_times": {"this_property": ["r²SCAN+rVV10 relaxation in a fixed cell, 9 runs (20 atoms, 160 k-points, spin-polarised): from 16 s (1 step) to 45 s (6 steps) on 16 vCPUs (AMD EPYC), summing to 4.8 min.", "r²SCAN+rVV10 single point with band energies, 3 runs (20 atoms, 160 k-points, bands at 155 k-points, spin-polarised): 20 to 29 s each on 16 vCPUs (AMD EPYC), summing to 75 s.", "Together these used 96 vCPU-minutes."]}}